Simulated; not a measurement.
{"formula": "FeAl3Si2", "space_group": "Pbcn", "property": "Mössbauer parameters", "of": {"nucleus": "57Fe"}, "method": {"name": "r²SCAN", "program": "dft", "known_error": "In our tests its isomer shifts missed 37 measured ones by 0.07 mm/s on average, and its splittings were typically a quarter off, but far more in FeSi, FeP and FeSe and where d orbitals are nearly degenerate."}, "notes": ["The parameters are for atoms at rest. The splitting has the sign of eQVzz, for the excited nucleus's tabulated quadrupole moment Q of +160 mb (Stone, IAEA, INDC(NDS)-0833, 2021).", "The isomer shift is against α-iron, at room temperature, from the density at the nucleus by a straight line that is fitted to measured shifts.", "The remaining notes are on the crystal's structure and ground state.", "r²SCAN puts the magnetic metals Cr, Fe and Co too low in energy beside many of their compounds, so one that has been made can seem unstable, most of all where that element is among its competing phases."], "structure": {"cell": {"a": 6.021, "b": 6.025, "c": 9.408}, "sites": [["Fe", "4c", 0, 0.0118, 0.25], ["Al", "4a", 0, 0, 0], ["Al", "8d", 0.1397, 0.3675, 0.1366], ["Si", "8d", 0.1637, 0.3274, 0.8451]], "relaxed_in": "r²SCAN", "starting_structure": "a calculated one from the Materials Project"}, "values": {"sites": {"Fe": {"isomer_shift_mm_per_s": 0.13, "quadrupole_splitting_mm_per_s": 0.17, "Vzz_1e21_V_per_m2": 0.97, "asymmetry": 0.5, "Vzz_axis": "at 26° to its shortest bond (to Al)"}}}, "ground_state": {"method": "r²SCAN", "program": "dft", "energy_above_hull_meV_per_atom": 16, "magnetic_order": "none"}, "notes_on_the_results": {"notes": ["By Löwdin's projections, Fe's d orbitals hold 7.22 electrons, and dxy + dx²−y² − (dxz + dyz)/2 − dz² is +0.01, with z along the axis of Vzz. These counts move charge from anions to cations, so they compare only between sites with like neighbours, and to about 0.03 electron. A positive imbalance makes Vzz more positive, but uneven p orbitals, which aren't counted, often outweigh it."]}, "run_times": {"this_property": ["r²SCAN single point with electric field gradients, 2 runs (24 atoms): 10 s (280 k-points) and 20 s (560 k-points) on 16 vCPUs (AMD EPYC).", "r²SCAN single point (24 atoms, 280 k-points): 19 s on 16 vCPUs (Intel Xeon).", "Together these used 13 vCPU-minutes."]}}